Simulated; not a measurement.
{"formula": "Li6GeI8", "space_group": "Fm-3m", "property": "orbital make-up of the electronic states", "method": {"name": "r²SCAN+rVV10, with Löwdin's projections of the states", "program": "our DFT code", "known_error": "In our tests on 61 crystals, our DFT code and VASP agreed within 0.05 eV on a centre and 1 point on a share nine times in ten, but another choice of orbitals often changes a share by 10 to 60% of itself, and typically moves a centre by 0.1 eV, or by 0.3 for an early metal's d and 0.7 for a metal's p."}, "notes": ["Our DFT code projects the states on free atoms' orbitals, made orthogonal by Löwdin's method, and our own script averages over energy, so counts and shares are approximate.", "A shell's centre is the mean energy of the middle 80% of its filled states, over all its element's atoms, and its marks are the means around their 10% and 90% points. Its count includes its share of the bonds, so a formally empty shell has one too.", "Energies are from the valence-band top, and states are counted down to −17 eV. A shell may have gaps between its marks, so its centre is a mean and needn't be a level. Weight in a distant band can pull a mark far out, and the centre too.", "The shares of the highest filled and the lowest empty state are means over any states that are degenerate with them. Those within 0.3 eV can differ, since a flatter band nearby can outweigh that state.", "The rest of the states lies in shells that aren't named, such as most elements' outer s, or in no orbital, as between the atoms. Most metals' empty p shells aren't projected on, so their neighbours' counts and shares take in part of that weight.", "These states are calculated without spin–orbit coupling, which would split I 5p.", "The remaining notes are on the crystal's structure and ground state.", "The gap of a halide in r²SCAN+rVV10 is typically 25 to 35% too narrow, by our tests."], "values": {"filled_shells": {"Ge 4s": {"electrons_per_atom": 2.0, "centre_eV": -6.31, "lower_mark_eV": -9.1, "upper_mark_eV": -0.2}, "Ge 4p": {"electrons_per_atom": 1.9, "centre_eV": null, "lower_mark_eV": null, "upper_mark_eV": -1.8}, "I 5p": {"electrons_per_atom": 5.5, "centre_eV": -2.01, "lower_mark_eV": -3.5, "upper_mark_eV": -0.9}}, "shares_within_0.3_eV_of_the_valence_band_top_percent": {"I 5p": 78, "Ge 4s": 20, "the rest": 2}, "shares_within_0.3_eV_of_the_conduction_band_bottom_percent": {"Ge 4p": 65, "I 5p": 22, "the rest": 13}, "shares_of_the_highest_filled_state_percent": {"I 5p": 79, "Ge 4s": 20, "the rest": 1}, "shares_of_the_lowest_empty_state_percent": {"Ge 4p": 67, "I 5p": 19, "the rest": 14}}, "structure": {"cell": {"a": 11.95}, "sites": [["Li", "24d", 0, 0.25, 0.25], ["Ge", "4a", 0, 0, 0], ["I", "8c", 0.25, 0.25, 0.25], ["I", "24e", 0.2504, 0, 0]], "relaxed_in": "r²SCAN+rVV10", "starting_structure": "a calculated one from the Alexandria database"}, "ground_state": {"method": "r²SCAN+rVV10", "program": "our DFT code", "energy_above_hull_meV_per_atom": 1, "magnetic_order": "none"}, "notes_on_the_results": {"notes": ["Part of Ge 4p lies far down, among the s bands, which pull its lower mark down to −10.8 eV, and can pull its centre too, which comes out at −3.65 eV, so neither is given as a value."]}, "run_times": {"this_property": ["Our DFT code, r²SCAN+rVV10 single point with density of states (15 atoms, 4×4×4 k-mesh, 8×8×8 k-mesh for the density of states): 21 s on 16 vCPUs (Intel Xeon)."]}}